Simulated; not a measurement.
{"formula": "TiCl3", "space_group": "P6_3/mcm", "property": "effective masses", "method": {"name": "r²SCAN+U+rVV10 without spin–orbit coupling or phonons, as the bare bands' conductivity masses, averaged over each edge's carriers at 300 K", "program": "The DFT code and BoltzTraP2 26.3.1"}, "notes": ["A carrier's mass is the harmonic mean over directions.", "The distance to the next band is the least at one k-point, among the states within 0.1 eV of the edge.", "The moments are held in their order, which a real crystal may have lost at 300 K. Another order, even of nearly the same energy, can halve or double a heavy mass.", "These masses can depend strongly on the U, and with the same U two codes differed by a quarter in one of our tests. Real carriers in such a crystal may hop as small polarons, which are left out.", "Coordinates of k are in the reciprocal axes of the conventional cell.", "The remaining notes are on the crystal's structure and ground state.", "A real form can lie above another if it is made at high pressure or temperature. DFT can also misrank two forms, as r²SCAN puts rutile above anatase, and hcp Co above bcc.", "In our tests on five chlorides and bromides, the gap in r²SCAN with a U was up to 1.5 eV too narrow.", "r²SCAN+U+rVV10 can choose the wrong magnetic order, or give one to a crystal that really has none.", "A U can give moments to a compound with one d electron that really has none, as it does the metal SrVO₃, and VO₂, whose ions really pair."], "caution": "Some of these results are doubtful; see the notes after them.", "values": {"electron_mass_mₑ": 9.0, "electron_masses_by_direction_mₑ": {"in the ab plane": 18, "along c": 4.4}, "electron_density_of_states_mass_mₑ": 20, "effective_density_of_conduction_states_at_300_K_per_cm3": 2.3e+21, "conduction_bottom_at": "near k = (0.33, 0.32, 0.49)", "distance_to_the_next_conduction_band_of_its_spin_eV": 0.0, "hole_mass_mₑ": 2.5, "hole_masses_by_direction_mₑ": {"in the ab plane": 26, "along c": 0.9}, "hole_density_of_states_mass_mₑ": 9.1, "effective_density_of_valence_states_at_300_K_per_cm3": 6.9e+20, "valence_top_at": "L", "distance_to_the_next_valence_band_of_its_spin_eV": 1.66}, "structure": {"cell": {"a": 6.196, "c": 5.889}, "sites": [["Ti", "2b", 0, 0, 0], ["Cl", "6g", 0.3112, 0, 0.25]], "relaxed_in": "r²SCAN+U+rVV10 (U = 1.4 eV on Ti)", "starting_structure": "a measured one from the Crystallography Open Database"}, "ground_state": {"method": "r²SCAN+U+rVV10", "program": "dft", "energy_above_hull_meV_per_atom": 32, "magnetic_order": "antiferromagnetic"}, "notes_on_the_results": {"notes": ["Two bands of one spin meet at the conduction bottom, to within 5 meV.", "The valence band comes within 0.02 eV of its top at a point near k = (0.33, 0.32, 0.49) too.", "HSE06 puts the conduction bottom at L, so the electrons' masses may differ from these.", "The remaining notes are on the crystal's structure and ground state.", "The crystal lies 32 meV per atom above another structure of this formula, a measured one (COD 1535654) in space group C2/m."], "on_the_method": {"known_error": "We have no test on magnets or on bands as narrow as its electrons', whose masses depend strongly on the functional and the U, and whose real carriers often hop as small polarons."}}, "run_times": {"this_property": ["r²SCAN+U+rVV10 single point with band energies, 5 runs (8 atoms, 252 k-points, spin-polarised): from 11 s (bands at 44 k-points) to 17 s (bands at 320 k-points) on 16 vCPUs (AMD EPYC), summing to 71 s.", "r²SCAN+U+rVV10 single point with band energies (8 atoms, 252 k-points, bands at 1 k-point, spin-polarised): 17 s on 4 vCPUs (AMD EPYC).", "BoltzTraP2, band interpolation and Boltzmann transport (8 atoms, 6 bands, 466 irreducible k-points): 9 s on 4 vCPUs (AMD EPYC).", "Together these used 21 vCPU-minutes."]}}